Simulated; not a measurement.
{"material": "amorphous SiO₂/largely crystalline HfO₂ with an oxide layer of 75% Lu and 25% Pm", "family": "dipole layers between amorphous silica and largely crystalline hafnia", "design": {"dopant": "Pm", "codopant": "Lu", "share": 75}, "added_cations_1e14_per_cm2": {"Lu": 5.44, "Pm": 1.81}, "method": "Learned potentials made this structure. NEP89 quenched the two films, and PET-MAD relaxed them, and then, with every mass set to 25 u, melted the middle of the stack at 5000 K, held it at 3200 K for 4.5 ps, cooled it to 1400 K in 9 ps and then to 100 K, and relaxed it. r²SCAN in our DFT code at 500 eV (PAW, Γ point, dipole correction) then relaxed it for up to 12 steps, towards 0.12 eV/Å. Atoms tagged 0 stayed where the potentials put them, and those tagged 2 moved as one body. The undoped stacks' and crystalline oxides' values were calculated beforehand in our DFT code, with the same PAW files. A threshold shift is the vacuum step of a blank, which is the same stack with a layer of HfO₂, less this stack's. The learned potential is poor for open 4f shells, so it melted La in place of Pm, and only the DFT relaxation tells the two apart. There Pm is trivalent, with its 4f electrons held in the core, so their levels are left out of the gap.", "check_against_measurements": "This method missed its check: for six elements, differences between mean shifts were 0.32 V off, where 0.25 was allowed and predicting no change gives 0.44. That supports a large change's direction, and not its size. The other quantities are unchecked. No measured shift was compared for Lu. No measured shift was compared for Pm.", "limits": "There is no silicon channel, gate metal or fixed charge, and the layer was put at the interface by hand. The potentials have no explicit long-range electrostatics. PET-MAD's energies favour large dipoles more than r²SCAN's do, so it probably exaggerates differences between layers. The slab's free faces can set its gap. The melt's height is fixed by an assumed volume for each oxide, which the added thickness mostly repeats.", "note": "This is one small glass. Its step scatters from glass to glass by 0.6 to 1.2 V, depending on the layer, so only the mean of many is a prediction. A state's shares are as our DFT code divides it among the atoms, and another division would give other shares.", "caution": "Some of these results are doubtful; see the notes after them.", "zero_of_the_shifts": "The blank only adds HfO₂ to HfO₂, which should shift nothing, yet its vacuum step lies 0.26 ± 0.05 V from that of the stack with no layer, for an unknown cause. So the zero of these shifts is unsure by about that much, and those from the blank were mostly more negative than the measured ones.", "threshold_shift_of_all_cells_V": {"mean": -0.288, "standard_error": 0.068, "cells": 128, "mean_from_the_stack_with_no_layer": -0.024}, "r2SCAN": {"vacuum_step_hafnia_less_silica_eV": -0.89, "slab_gap_eV": 4.238, "highest_filled_state_shares": {"Si": 0.0, "O": 0.96, "Hf": 0.04, "Lu": 0.0, "Pm": 0.0}, "lowest_empty_state_shares": {"Si": 0.01, "O": 0.46, "Hf": 0.47, "Lu": 0.03, "Pm": 0.03}, "threshold_shift_V": -0.711, "largest_force_left_eV_per_angstrom": 0.102, "dopants": {"Lu": {"effective_coordination_number": 5.03, "oxygen_bond_angstrom": 2.212, "share_of_its_oxygens_on_Si": 0.43, "share_of_its_oxygens_on_Hf": 0.52}, "Pm": {"effective_coordination_number": 5.81, "oxygen_bond_angstrom": 2.428, "share_of_its_oxygens_on_Si": 0.64, "share_of_its_oxygens_on_Hf": 0.5}}, "Si_O_Si_bridges": 41, "oxygens_on_one_Si": 14, "O_O_bonds": 0}, "structure_from_the_learned_potentials": {"cell_angstrom": [10.5, 10.5, 29.0], "elements": "Si Si Si Si O Si O O O O O O O O Si O Si O O O O Si Si O Si O Si Si O Si O Si O O Si O O Si Si O Si O O O Si O Si O O O O O O O O Si O O O Si O O O O O O Si O O O Si O O O O Hf Hf Hf O O Hf O Hf O Hf O O Hf O O Hf Hf O O Hf Hf O O Hf Hf O O O O Hf O O Hf O Hf O O Hf O O O O O O O Hf O O O O Hf Hf O O O O O Hf Hf O O O O O O O O Hf Hf O O Lu O O Lu O O Pm Pm O O Lu O Lu Lu O Lu O O", "tags": "10110101010010101001100110010000001010010001110011011111001011010101111012222222211112211112212111111122111221212121221211121121221112221212222211111111111111111111", "positions_angstrom": [[8.159, 9.158, 16.891], [0.029, 0.477, 6.167], [3.143, 10.079, 11.731], [2.23, 2.053, 9.991], [0.359, 4.674, 5.528], [7.183, 2.903, 10.976], [9.82, 3.483, 7.55], [9.57, 0.008, 12.281], [0.684, 6.24, 7.737], [7.349, 9.231, 11.604], [0.181, 1.954, 5.515], [3.672, 9.9, 7.819], [0.09, 7.402, 10.057], [10.15, 7.222, 5.538], [4.673, 3.765, 9.462], [7.643, 7.976, 5.616], [10.347, 6.049, 9.133], [6.54, 6.491, 7.415], [8.519, 3.264, 5.247], [6.909, 9.183, 14.161], [1.766, 8.976, 11.62], [5.299, 6.483, 8.426], [2.772, 0.63, 7.217], [3.704, 10.065, 13.2], [8.288, 10.499, 11.297], [7.267, 3.893, 7.469], [9.726, 9.904, 8.688], [0.492, 3.848, 11.395], [4.418, 3.445, 7.918], [9.18, 8.419, 6.043], [9.658, 9.838, 5.367], [4.358, 3.107, 6.348], [4.987, 6.878, 5.336], [2.139, 1.494, 8.446], [7.376, 8.303, 12.926], [1.559, 10.446, 6.375], [4.206, 5.544, 13.099], [0.732, 6.16, 6.107], [6.57, 6.749, 5.826], [5.224, 7.988, 8.986], [3.713, 6.039, 5.999], [9.44, 8.628, 7.662], [3.912, 6.239, 7.602], [3.244, 3.34, 10.118], [3.933, 8.932, 9.111], [6.303, 5.356, 14.595], [8.556, 4.02, 8.424], [9.779, 0.637, 7.611], [7.854, 0.062, 16.065], [8.979, 7.945, 16.225], [2.232, 6.563, 5.606], [0.778, 2.514, 10.507], [5.255, 5.302, 9.559], [2.628, 0.994, 11.155], [8.287, 3.29, 9.84], [1.283, 8.491, 10.096], [7.074, 5.351, 5.176], [8.817, 5.601, 8.747], [5.744, 2.815, 10.212], [9.993, 3.36, 5.938], [0.268, 4.938, 10.21], [4.156, 9.642, 10.541], [3.708, 4.437, 5.65], [0.661, 9.803, 9.409], [3.584, 1.677, 6.259], [6.973, 3.851, 12.276], [7.146, 3.866, 5.844], [1.191, 7.235, 14.428], [2.588, 8.014, 9.302], [8.595, 10.289, 9.727], [5.315, 6.476, 13.816], [5.812, 2.971, 5.614], [0.336, 10.229, 20.167], [0.703, 6.63, 23.771], [7.707, 6.63, 23.764], [4.206, 0.011, 22.294], [5.956, 2.676, 23.394], [7.706, 0.013, 22.295], [5.956, 4.146, 22.001], [9.458, 6.675, 21.808], [9.455, 2.675, 23.401], [4.976, 10.154, 19.757], [4.119, 2.588, 16.647], [0.777, 5.398, 20.21], [1.305, 0.539, 16.126], [5.957, 6.674, 21.808], [9.456, 4.146, 22.01], [5.736, 4.664, 19.347], [0.877, 2.301, 15.08], [5.619, 1.31, 17.491], [5.784, 8.333, 19.235], [7.706, 5.261, 22.291], [7.702, 3.823, 23.821], [2.416, 6.161, 17.533], [0.706, 5.263, 22.297], [9.587, 4.656, 19.52], [5.383, 4.132, 17.41], [0.531, 7.802, 19.176], [0.459, 3.498, 16.759], [2.435, 6.408, 19.549], [0.169, 10.286, 14.664], [9.914, 5.166, 17.677], [2.452, 1.427, 21.811], [2.455, 9.399, 22.01], [9.668, 1.158, 18.959], [7.589, 7.824, 19.842], [7.809, 2.138, 18.535], [0.704, 0.013, 22.297], [5.958, 1.423, 21.811], [6.151, 1.243, 19.508], [2.452, 6.677, 21.813], [3.316, 8.223, 19.336], [4.206, 5.262, 22.292], [6.623, 8.892, 17.49], [4.208, 6.628, 23.767], [9.166, 9.644, 18.14], [9.455, 9.398, 22.005], [4.207, 3.821, 23.819], [5.682, 2.125, 15.134], [5.957, 9.395, 22.004], [7.448, 1.914, 16.479], [4.657, 7.364, 15.018], [7.644, 4.909, 20.061], [0.705, 1.381, 23.772], [1.18, 0.739, 18.129], [9.305, 8.683, 19.993], [2.456, 2.675, 23.397], [10.418, 2.96, 19.22], [7.704, 9.072, 23.822], [0.703, 9.073, 23.822], [2.3, 3.159, 17.319], [4.014, 5.337, 20.165], [1.746, 9.4, 18.806], [2.454, 7.926, 23.398], [4.206, 9.07, 23.821], [0.706, 3.823, 23.824], [7.954, 0.068, 20.168], [7.706, 1.38, 23.771], [5.4, 6.564, 18.369], [4.205, 1.379, 23.766], [2.456, 4.148, 22.008], [9.455, 1.426, 21.814], [5.956, 7.924, 23.394], [9.455, 7.924, 23.394], [9.702, 1.802, 16.948], [1.64, 4.39, 12.358], [4.374, 5.895, 16.633], [9.767, 3.466, 12.43], [5.123, 2.858, 19.716], [5.323, 3.676, 13.718], [1.554, 9.011, 16.873], [8.352, 2.927, 14.908], [8.646, 5.036, 13.858], [5.071, 9.94, 15.132], [6.244, 7.152, 12.689], [8.823, 7.542, 13.113], [9.783, 1.672, 13.804], [3.739, 4.141, 15.261], [0.452, 7.017, 16.501], [0.144, 8.71, 13.334], [0.349, 4.948, 15.319], [2.172, 5.323, 14.058], [3.26, 0.818, 15.965], [7.528, 1.415, 11.54]]}, "structure_after_r2SCAN": {"cell_angstrom": [10.5, 10.5, 29.0], "elements": "Si Si Si Si O Si O O O O O O O O Si O Si O O O O Si Si O Si O Si Si O Si O Si O O Si O O Si Si O Si O O O Si O Si O O O O O O O O Si O O O Si O O O O O O Si O O O Si O O O O Hf Hf Hf O O Hf O Hf O Hf O O Hf O O Hf Hf O O Hf Hf O O Hf Hf O O O O Hf O O Hf O Hf O O Hf O O O O O O O Hf O O O O Hf Hf O O O O O Hf Hf O O O O O O O O Hf Hf O O Lu O O Lu O O Pm Pm O O Lu O Lu Lu O Lu O O", "tags": "10110101010010101001100110010000001010010001110011011111001011010101111012222222211112211112212111111122111221212121221211121121221112221212222211111111111111111111", "positions_angstrom": [[7.955, 9.085, 16.594], [0.029, 0.477, 6.167], [3.127, 10.073, 11.728], [2.211, 2.042, 9.992], [0.359, 4.674, 5.528], [7.144, 2.867, 10.929], [9.82, 3.483, 7.55], [9.454, -0.093, 12.157], [0.684, 6.24, 7.737], [7.231, 9.156, 11.424], [0.181, 1.954, 5.515], [3.672, 9.9, 7.819], [0.111, 7.365, 10.084], [10.15, 7.222, 5.538], [4.637, 3.771, 9.459], [7.643, 7.976, 5.616], [10.352, 6.031, 9.13], [6.54, 6.491, 7.415], [8.519, 3.264, 5.247], [6.794, 9.064, 13.984], [1.758, 8.977, 11.606], [5.299, 6.483, 8.426], [2.772, 0.63, 7.217], [3.723, 10.035, 13.173], [8.166, 10.436, 11.194], [7.267, 3.893, 7.469], [9.726, 9.904, 8.688], [0.411, 3.759, 11.326], [4.418, 3.445, 7.918], [9.18, 8.419, 6.043], [9.658, 9.838, 5.367], [4.358, 3.107, 6.348], [4.987, 6.878, 5.336], [2.139, 1.494, 8.446], [7.218, 8.197, 12.73], [1.559, 10.446, 6.375], [4.021, 5.525, 12.967], [0.732, 6.16, 6.107], [6.57, 6.749, 5.826], [5.222, 7.991, 8.976], [3.713, 6.039, 5.999], [9.44, 8.628, 7.662], [3.912, 6.239, 7.602], [3.201, 3.351, 10.1], [3.927, 8.926, 9.104], [6.143, 5.355, 14.417], [8.556, 4.02, 8.424], [9.779, 0.637, 7.611], [7.637, 0.012, 15.806], [8.803, 7.874, 15.955], [2.232, 6.563, 5.606], [0.714, 2.428, 10.442], [5.242, 5.298, 9.557], [2.639, 1.02, 11.181], [8.261, 3.253, 9.812], [1.291, 8.473, 10.093], [7.074, 5.351, 5.176], [8.817, 5.601, 8.747], [5.695, 2.787, 10.184], [9.993, 3.36, 5.938], [0.269, 4.875, 10.151], [4.128, 9.649, 10.522], [3.708, 4.437, 5.65], [0.639, 9.784, 9.428], [3.584, 1.677, 6.259], [6.93, 3.849, 12.194], [7.146, 3.866, 5.844], [1.018, 7.14, 14.244], [2.582, 8.007, 9.277], [8.523, 10.299, 9.633], [5.153, 6.472, 13.621], [5.812, 2.971, 5.614], [0.123, 10.09, 19.862], [0.491, 6.511, 23.431], [7.494, 6.51, 23.424], [3.994, -0.108, 21.953], [5.743, 2.556, 23.054], [7.494, -0.106, 21.955], [5.744, 4.027, 21.661], [9.246, 6.555, 21.468], [9.243, 2.556, 23.06], [4.715, 10.055, 19.463], [3.962, 2.487, 16.447], [0.578, 5.269, 19.88], [1.209, 0.445, 15.91], [5.745, 6.554, 21.468], [9.244, 4.027, 21.67], [5.556, 4.524, 19.066], [0.754, 2.214, 14.858], [5.471, 1.123, 17.195], [5.577, 8.221, 18.966], [7.494, 5.141, 21.951], [7.49, 3.704, 23.481], [2.285, 6.014, 17.196], [0.494, 5.143, 21.956], [9.381, 4.524, 19.226], [5.338, 4.011, 17.115], [0.375, 7.685, 18.84], [0.262, 3.387, 16.531], [2.249, 6.248, 19.205], [0.042, 10.193, 14.485], [9.722, 5.11, 17.42], [2.24, 1.307, 21.471], [2.242, 9.28, 21.67], [9.49, 1.036, 18.676], [7.392, 7.724, 19.551], [7.628, 2.08, 18.297], [0.492, -0.106, 21.956], [5.745, 1.304, 21.471], [5.943, 1.114, 19.203], [2.24, 6.558, 21.473], [3.17, 8.047, 19.042], [3.994, 5.142, 21.952], [6.411, 8.8, 17.196], [3.995, 6.508, 23.426], [8.955, 9.556, 17.849], [9.243, 9.278, 21.665], [3.994, 3.701, 23.479], [5.526, 2.045, 14.899], [5.744, 9.276, 21.664], [7.269, 1.882, 16.253], [4.541, 7.382, 14.834], [7.446, 4.796, 19.768], [0.493, 1.261, 23.431], [1.008, 0.622, 17.894], [9.119, 8.543, 19.666], [2.243, 2.556, 23.056], [10.248, 2.862, 18.832], [7.492, 8.952, 23.481], [0.49, 8.954, 23.482], [2.114, 3.024, 17.066], [3.807, 5.179, 19.836], [1.615, 9.29, 18.568], [2.242, 7.806, 23.058], [3.994, 8.951, 23.48], [0.494, 3.704, 23.484], [7.722, -0.052, 19.853], [7.494, 1.261, 23.43], [5.261, 6.432, 18.13], [3.993, 1.259, 23.425], [2.244, 4.028, 21.667], [9.243, 1.307, 21.474], [5.744, 7.804, 23.054], [9.242, 7.805, 23.054], [9.526, 1.663, 16.663], [1.608, 4.208, 12.269], [4.323, 5.807, 16.347], [9.652, 3.439, 12.32], [4.862, 2.712, 19.325], [5.167, 3.637, 13.528], [1.445, 8.912, 16.649], [8.198, 2.923, 14.748], [8.5, 4.964, 13.719], [5.049, 9.897, 15.052], [6.038, 7.11, 12.444], [8.637, 7.376, 12.913], [9.612, 1.588, 13.681], [3.599, 4.033, 15.078], [0.274, 6.933, 16.302], [-0.035, 8.602, 13.182], [0.103, 4.855, 15.08], [2.005, 5.223, 13.952], [3.162, 0.714, 15.78], [7.447, 1.369, 11.497]]}, "notes_on_the_results": {"known_limit": "Where our DFT code holds a lanthanide's 4f shell in the core, it uses pslibrary's PAW files with an added f projector. That projector was set by agreement with VASP, so a repeat in VASP isn't wholly independent. "}, "run_times": ["melt and quench of 2 cells with the learned potential PET-MAD, 64 runs (164 atoms): 2,552 to 5,030 s each on 4 vCPUs (AMD EPYC, Intel Xeon).", "r²SCAN relaxation in our DFT code, 128 runs (164 atoms): 147 to 1,136 s each on 16 vCPUs (AMD EPYC, Intel Xeon).", "HSE06 single point in our DFT code, 4 runs (164 atoms): 464 to 1,301 s each on 16 vCPUs (AMD EPYC, Intel Xeon)."]}